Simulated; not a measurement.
{"formula": "SrHf(PO4)2", "space_group": "P-3", "property": "phonon spectrum", "method": {"name": "harmonic phonons by finite displacements in r²SCAN", "program": "Our DFT code for the forces and phonopy 4.13 for the interpolation, with our own scripts for the force constants and sums", "known_error": "In our tests of r²SCAN, 11 of 136 crystals with a measured structure had an imaginary mode, and in 7 crystals whose lowest mode was at 20i to 73i cm⁻¹, VASP's lay within 9 cm⁻¹ of it."}, "notes": ["The force constants are from frozen waves at 4 distinct wavevectors, on a superlattice that is at least 10 Å across.", "The LO–TO splitting is from Born charges and ε∞ found by perturbation theory in our DFT code with r²SCAN.", "The optical frequencies at Γ are without the shift of the longitudinal modes.", "The zone's boundary is listed only where a wave doubles the cell.", "The dispersion's lines are in the reciprocal axes of the conventional cell, and run from Γ up to the wave that doubles the primitive cell. A point with * is interpolated, which is least sure for the lowest branches, and can make a real mode imaginary. At ζ = 0 the longitudinal modes have their shift for that direction.", "A negative frequency is an imaginary one.", "The values leave out spin–orbit coupling.", "The remaining notes are on the crystal's structure and ground state.", "The gap in r²SCAN is typically 20 to 30% too narrow, by our tests."], "caution": "Some of these results are doubtful; see the notes after them.", "values": {"has_imaginary_modes": true, "most_imaginary_frequency_cm-1": -66, "most_imaginary_at": "A", "highest_frequency_cm-1": 1230, "optical_frequencies_at_gamma_cm-1": [-17, -17, 85, 85, 123, 128, 128, 135, 164, 213, 213, 244, 244, 291, 297, 388, 388, 421, 421, 519, 562, 598, 598, 602, 602, 971, 971, 996, 996, 1030, 1061, 1142, 1214], "highest_longitudinal_frequency_at_gamma_cm-1": 1229, "frequencies_at_zone_boundary_cm-1": {"A": [-66, -66, 56, 56, 76, 79, 79, 127, 154, 163, 173, 173, 184, 184, 244, 244, 291, 351, 392, 392, 419, 419, 558, 561, 598, 598, 602, 602, 971, 971, 996, 996, 1046, 1063, 1212, 1230], "L": [-42, 36, 81, 89, 90, 113, 119, 135, 170, 171, 184, 208, 216, 238, 257, 259, 279, 282, 384, 393, 411, 420, 528, 533, 602, 603, 614, 625, 975, 998, 1014, 1024, 1036, 1138, 1150, 1195], "M": [-13, 18, 59, 66, 71, 123, 132, 149, 154, 168, 184, 198, 236, 244, 247, 269, 277, 295, 377, 396, 404, 420, 529, 535, 597, 608, 617, 624, 974, 998, 1006, 1032, 1034, 1145, 1160, 1189]}, "dispersion_cm-1": {"(ζ, 0, 0)": {"ζ = 0": [-17, 0, 0, 0, 57, 85, 85, 123, 128, 130, 135, 164, 213, 244, 244, 291, 297, 300, 388, 400, 421, 421, 519, 562, 598, 602, 602, 607, 971, 996, 996, 1030, 1061, 1141, 1142, 1214], "ζ = 1/4*": [3, 45, 47, 61, 76, 98, 123, 134, 137, 148, 169, 188, 221, 233, 245, 267, 282, 305, 386, 401, 411, 418, 520, 550, 594, 608, 611, 617, 973, 994, 1005, 1030, 1046, 1142, 1154, 1201], "ζ = 1/2": [-13, 18, 59, 66, 71, 123, 132, 149, 154, 168, 184, 198, 236, 244, 247, 269, 277, 295, 377, 396, 404, 420, 529, 535, 597, 608, 617, 624, 974, 998, 1006, 1032, 1034, 1145, 1160, 1189]}, "(ζ, ζ, 0)": {"ζ = 0": [-17, 0, 0, 0, 57, 85, 85, 123, 128, 130, 135, 164, 213, 244, 244, 291, 297, 300, 388, 400, 421, 421, 519, 562, 598, 602, 602, 607, 971, 996, 996, 1030, 1061, 1141, 1142, 1214], "ζ = 1/3*": [-48, 34, 34, 117, 118, 118, 143, 143, 162, 179, 179, 199, 233, 242, 242, 264, 281, 281, 382, 396, 396, 422, 530, 530, 598, 609, 621, 621, 989, 989, 1006, 1037, 1037, 1152, 1152, 1177], "ζ = 1/2": [-13, 18, 59, 66, 71, 123, 132, 149, 154, 168, 184, 198, 236, 244, 247, 269, 277, 295, 377, 396, 404, 420, 529, 535, 597, 608, 617, 624, 974, 998, 1006, 1032, 1034, 1145, 1160, 1189]}, "(0, 0, ζ)": {"ζ = 0": [-17, -17, 0, 0, 0, 85, 85, 123, 128, 128, 155, 185, 213, 213, 244, 244, 291, 349, 388, 388, 421, 421, 558, 562, 598, 598, 602, 602, 971, 971, 996, 996, 1048, 1061, 1214, 1229], "ζ = 1/4*": [-52, -52, 37, 37, 50, 84, 84, 125, 146, 146, 155, 176, 204, 204, 244, 244, 291, 350, 390, 390, 420, 420, 558, 562, 598, 598, 602, 602, 971, 971, 996, 996, 1047, 1062, 1213, 1230], "ζ = 1/2": [-66, -66, 56, 56, 76, 79, 79, 127, 154, 163, 173, 173, 184, 184, 244, 244, 291, 351, 392, 392, 419, 419, 558, 561, 598, 598, 602, 602, 971, 971, 996, 996, 1046, 1063, 1212, 1230]}}, "density_of_states": {"bin_width_cm-1": 100, "percent_of_modes": [11, 19, 16, 6, 6, 8, 8, 0, 0, 6, 8, 7, 1], "percent_imaginary": 2.4}, "mean_frequency_cm-1": null, "zero_point_energy_meV_per_atom": null, "vibrational_entropy_J_per_K_mol_atoms": null, "isochoric_heat_capacity_J_per_K_mol_atoms": null}, "structure": {"cell": {"a": 5.155, "c": 7.149}, "sites": [["Sr", "1a", 0, 0, 0], ["Hf", "1b", 0, 0, 0.5], ["P", "2d", "1/3", "2/3", 0.2403], ["O", "2d", "1/3", "2/3", 0.0304], ["O", "6g", 0.1211, 0.3495, 0.3178]], "relaxed_in": "r²SCAN", "starting_structure": "a calculated one from the Alexandria database"}, "ground_state": {"method": "r²SCAN", "program": "our DFT code", "energy_above_hull_meV_per_atom": 28, "magnetic_order": "none"}, "notes_on_the_results": {"notes": ["There are imaginary modes at 4 of the 4 wavevectors that were calculated. The lowest calculated mode is 66i cm⁻¹ at A. It has 58% of its kinetic energy on O and 40% on Sr. So the crystal would distort at 0 K, unless zero-point motion prevents it. Heat can make such a structure stable, which harmonic phonons can't show.", "The sums over the modes don't count as values, since they need every mode to be real. With every imaginary mode, which is 2.4% of all, taken as a real one of the same size, the sums over the zone give a mean frequency of 459 cm⁻¹, a zero-point energy of 85.4 meV per atom, and at 298 K an entropy of 21.1 and a heat capacity of 16.9 J/(K·mol of atoms). The lowest gap in the spectrum runs from 351 to 377 cm⁻¹.", "The remaining notes are on the crystal's structure and ground state.", "Another structure of this formula, one built by analogy with a form of SrTiP₂O₈, in space group C2/c, lies 24 meV per atom below the crystal."]}, "run_times": {"this_property": ["Our DFT code, r²SCAN single point, 60 runs: from 13 s (12 atoms, 72 k-points) to 56 s (24 atoms, 36 k-points) on 4 vCPUs (Intel Xeon), summing to 31 min.", "Our DFT code, r²SCAN DFPT permittivity and Born charges with their ground state (12 atoms, 72 k-points, further k-points of its own for the field's response): 10 s on 16 vCPUs (Intel Xeon).", "phonopy, phonon spectrum and thermal properties from given force constants (12 atoms): 6 s on 4 vCPUs (AMD EPYC).", "phonopy, phonon density of states from given force constants (12 atoms): 3 s on 4 vCPUs (AMD EPYC).", "phonopy, phonon dispersion from given force constants (12 atoms): 2 s on 4 vCPUs (AMD EPYC).", "Together these used 2.1 vCPU-hours."]}}